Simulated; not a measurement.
{"material": "amorphous PYO₄ on InGaAs₂", "family": "amorphous insulators on silicon, germanium and other cubic channels", "design": {"channel": "InGaAs2", "host": "P", "guest": "Y", "share": 0.5, "nitrogen": 0}, "what": "one periodic stack of amorphous PYO₄ and InGaAs₂(001), with two interfaces", "formula": "Ga24In24Y24As40O108P24", "method": "A stack is periodic, with two abrupt interfaces on InGaAs₂(001), and has no native oxide, interlayer, hydrogen or fixed charge. Both of the channel's faces end in Ga and In. The insulator has just enough extra anions to take the electrons of the faces' cut bonds. The channel is an unstrained, ordered cell of eight atoms, and not a random alloy. The insulator was melted and quenched between the faces by the learned potential PET-MAD, with every mass set to 25 u, under restraints that keep the channel whole, its back bonds free of anions, the anions apart and the film unpolarised. Then r²SCAN relaxed it for up to about eight steps at one k-point, with the channel's inner planes held, and lined up the two sides by the potentials at their atoms. The insulator's edges are medians over 6 cells of the glass alone, which PET-MAD quenched and r²SCAN relaxed. They are from PBE0 with 1/ε∞ of exact exchange, in one snapshot of PET-MAD's zero-point and 300 K vibrations. The channel's edges are HSE06's at r²SCAN's lattice, with the valence edge raised as spin–orbit coupling raises r²SCAN's. The code is our DFT code, but for the channel's lattice and spin–orbit shift and the glass's ε∞, which are VASP's.", "check_against_measurements": {"summary": "This method failed its check, against internal photoemission from one group on 12 channels and photoemission from seven groups on silicon. Between channels, a change in the insulator's conduction edge over the channel's valence edge was 0.68 eV off (root mean square), where 0.5 was allowed and predicting no change gives 0.70. A change of insulator was 0.69 eV off for electrons, against 0.64, and 0.87 for holes, against 0.92. Without silica, both were about twice as far off as predicting no change. Against internal photoemission, the conduction edges of insulators other than silica lay 0.5 eV too low on silicon, on average, and 0.5 eV too high on germanium. Barriers for holes were 0.7 eV too high on average, and Al₂O₃'s and HfO₂'s on silicon 0.9 to 2.3 eV too high. Nine of the alloy channels weren't compared, SiGe among them. The channel's gap, which the barrier for electrons subtracts, is unchecked, as are the density, the permittivity and the bonds.", "properties": {}}, "caveats": ["The potential feels no long-range field, and it sets where the ions near the interface end up, and so the interface's dipole. Melting eight pairs again in r²SCAN moved their mean barriers by up to 0.7 eV, and the standard errors leave that out.", "A stack has a gap if r²SCAN gives it over 0.3 eV at its one k-point. The others are averaged in, and the mean is unsound if they are the majority.", "By our own rule, a cell is partly crystallised if its cations' strongest Bragg peak is over half a perfect crystal's. Glassy ones have 0.15 to 0.4 of it, and some lie between.", "The hybrid's gaps of these glasses can miss those of real films by about 2 eV either way. Silica's is 9.9 eV against a measured 8.9 (Afanas'ev and Stesmans, 2000)."], "this_stack": {"electron_barrier_ev": 4.578, "hole_barrier_ev": 2.972, "r2scan_gap_at_one_k_point_ev": 1.465}, "mean_of_all_stacks": {"electron_barrier_ev": 4.321, "hole_barrier_ev": 3.231, "percent_with_a_gap": 100.0}, "partly_crystallised": false, "strongest_bragg_peak_of_the_cations": 0.2, "mean_atom_of_the_channel_faces": {"bonds_to_insulator_anions": 2.25, "bonds_to_insulator_cations": 0.0, "bonds_along_the_face": 0.0, "share_with_under_four_bonds": 0.062}, "largest_force_left_ev_angstrom": 0.108, "quench_ps": 13.8, "structure_from_learned_potential": {"lattice_angstrom": [[11.782, 0.0, 0.0], [0.0, 11.782, 0.0], [0.0, 0.0, 32.538]], "sites_fractional": [["Ga", 0.0167, 0.9998, 0.4425], ["In", 0.2532, 0.2801, 0.4487], ["Ga", 0.008, 0.5761, 0.4668], ["In", 0.2717, 0.7693, 0.4451], ["Ga", 0.4826, 0.9817, 0.4544], ["In", 0.7482, 0.2357, 0.4548], ["Ga", 0.4894, 0.5232, 0.4514], ["In", 0.7141, 0.6991, 0.4622], ["As", 0.0959, 0.3882, 0.4105], ["As", 0.3886, 0.1329, 0.4112], ["As", 0.1211, 0.8714, 0.3993], ["As", 0.3876, 0.6314, 0.4], ["As", 0.609, 0.374, 0.4135], ["As", 0.8824, 0.1227, 0.4062], ["As", 0.6165, 0.8651, 0.4129], ["As", 0.8825, 0.6361, 0.4088], ["Ga", 0.0044, 0.2536, 0.3626], ["In", 0.2575, 0.0101, 0.3613], ["Ga", 0.9959, 0.7477, 0.36], ["In", 0.2417, 0.4939, 0.3627], ["Ga", 0.5018, 0.2523, 0.3632], ["In", 0.7441, 0.9923, 0.3634], ["Ga", 0.5071, 0.7579, 0.3605], ["In", 0.7519, 0.4978, 0.3651], ["As", 0.1151, 0.125, 0.3168], ["As", 0.385, 0.375, 0.3168], ["As", 0.1151, 0.625, 0.3168], ["As", 0.385, 0.875, 0.3168], ["As", 0.6151, 0.125, 0.3168], ["As", 0.885, 0.375, 0.3168], ["As", 0.6151, 0.625, 0.3168], ["As", 0.885, 0.875, 0.3168], ["Ga", 0.0, 0.0, 0.2716], ["In", 0.25, 0.25, 0.2716], ["Ga", 0.0, 0.5, 0.2716], ["In", 0.25, 0.75, 0.2716], ["Ga", 0.5, 0.0, 0.2716], ["In", 0.75, 0.25, 0.2716], ["Ga", 0.5, 0.5, 0.2716], ["In", 0.75, 0.75, 0.2716], ["As", 0.1151, 0.375, 0.2263], ["As", 0.385, 0.125, 0.2263], ["As", 0.1151, 0.875, 0.2263], ["As", 0.385, 0.625, 0.2263], ["As", 0.6151, 0.375, 0.2263], ["As", 0.885, 0.125, 0.2263], ["As", 0.6151, 0.875, 0.2263], ["As", 0.885, 0.625, 0.2263], ["Ga", 0.0, 0.25, 0.181], ["In", 0.25, 0.0, 0.181], ["Ga", 0.0, 0.75, 0.181], ["In", 0.25, 0.5, 0.181], ["Ga", 0.5, 0.25, 0.181], ["In", 0.75, 0.0, 0.181], ["Ga", 0.5, 0.75, 0.181], ["In", 0.75, 0.5, 0.181], ["As", 0.1151, 0.125, 0.1358], ["As", 0.385, 0.375, 0.1358], ["As", 0.1151, 0.625, 0.1358], ["As", 0.385, 0.875, 0.1358], ["As", 0.6151, 0.125, 0.1358], ["As", 0.885, 0.375, 0.1358], ["As", 0.6151, 0.625, 0.1358], ["As", 0.885, 0.875, 0.1358], ["Ga", 0.9996, 0.0048, 0.093], ["In", 0.2499, 0.2533, 0.0884], ["Ga", 0.0004, 0.5012, 0.0944], ["In", 0.2459, 0.7533, 0.0906], ["Ga", 0.498, 0.0019, 0.0909], ["In", 0.7522, 0.2497, 0.0912], ["Ga", 0.5026, 0.5023, 0.0902], ["In", 0.7405, 0.7546, 0.0896], ["As", 0.1305, 0.409, 0.0476], ["As", 0.3792, 0.1132, 0.0436], ["As", 0.115, 0.8888, 0.0466], ["As", 0.3918, 0.6463, 0.0444], ["As", 0.6246, 0.381, 0.0458], ["As", 0.8994, 0.1342, 0.0475], ["As", 0.6056, 0.882, 0.0405], ["As", 0.8774, 0.6154, 0.0517], ["Ga", 0.9982, 0.2981, 0.0093], ["In", 0.2286, 0.0023, 0.9888], ["Ga", 0.9949, 0.7472, 0.0147], ["In", 0.3036, 0.5037, 0.9945], ["Ga", 0.5424, 0.2134, 0.015], ["In", 0.7608, 0.005, 0.0042], ["Ga", 0.4476, 0.8038, 0.9932], ["In", 0.7671, 0.4984, 0.9948], ["O", 0.2658, 0.9977, 0.843], ["O", 0.1998, 0.246, 0.5117], ["O", 0.2354, 0.5272, 0.8427], ["P", 0.0803, 0.6561, 0.9308], ["O", 0.9674, 0.1796, 0.9149], ["O", 0.4259, 0.5895, 0.7829], ["O", 0.1721, 0.5884, 0.467], ["P", 0.24, 0.2637, 0.9513], ["P", 0.3214, 0.0463, 0.8042], ["O", 0.8296, 0.8923, 0.5748], ["O", 0.6156, 0.3179, 0.9215], ["P", 0.262, 0.5389, 0.4984], ["Y", 0.7793, 0.2264, 0.939], ["O", 0.3291, 0.402, 0.7706], ["P", 0.0312, 0.8007, 0.7149], ["O", 0.8295, 0.2082, 0.5987], ["O", 0.1072, 0.2159, 0.6088], ["O", 0.1199, 0.7784, 0.6799], ["O", 0.622, 0.8924, 0.668], ["O", 0.122, 0.1048, 0.4647], ["O", 0.5405, 0.4498, 0.6574], ["O", 0.7707, 0.7996, 0.914], ["Y", 0.6069, 0.3835, 0.5871], ["Y", 0.5987, 0.7882, 0.884], ["O", 0.7303, 0.1198, 0.5074], ["O", 0.1259, 0.2288, 0.7451], ["O", 0.277, 0.1403, 0.951], ["P", 0.0394, 0.8213, 0.5091], ["Y", 0.2999, 0.884, 0.5402], ["P", 0.2967, 0.9625, 0.6247], ["O", 0.2175, 0.8725, 0.6072], ["O", 0.4557, 0.3733, 0.8707], ["O", 0.5675, 0.9794, 0.8909], ["O", 0.4282, 0.9757, 0.7938], ["O", 0.9577, 0.094, 0.7842], ["P", 0.8283, 0.4517, 0.5102], ["O", 0.1655, 0.8201, 0.4959], ["O", 0.4059, 0.8057, 0.7337], ["O", 0.6385, 0.5766, 0.608], ["O", 0.91, 0.2881, 0.6658], ["O", 0.3766, 0.0103, 0.592], ["O", 0.0885, 0.6664, 0.9783], ["O", 0.2163, 0.5872, 0.7692], ["O", 0.8797, 0.3558, 0.9773], ["O", 0.3213, 0.333, 0.9786], ["Y", 0.2864, 0.3466, 0.8406], ["O", 0.3445, 0.5486, 0.7118], ["O", 0.1923, 0.0405, 0.535], ["P", 0.7133, 0.8041, 0.7875], ["O", 0.2661, 0.3311, 0.6816], ["P", 0.1822, 0.6199, 0.8169], ["O", 0.732, 0.1162, 0.8872], ["O", 0.832, 0.6832, 0.5571], ["O", 0.9797, 0.7208, 0.4895], ["Y", 0.8692, 0.0674, 0.5585], ["Y", 0.8442, 0.0395, 0.8309], ["O", 0.0973, 0.3244, 0.8419], ["P", 0.5787, 0.5751, 0.6517], ["Y", 0.3197, 0.2262, 0.7347], ["O", 0.5363, 0.1826, 0.8689], ["Y", 0.7583, 0.7842, 0.6943], ["O", 0.8569, 0.7291, 0.642], ["O", 0.6728, 0.8819, 0.7518], ["O", 0.2346, 0.737, 0.8245], ["O", 0.5812, 0.5996, 0.8992], ["P", 0.121, 0.5528, 0.6312], ["O", 0.972, 0.7287, 0.9162], ["O", 0.8234, 0.6141, 0.9497], ["O", 0.8007, 0.8612, 0.8152], ["O", 0.1792, 0.7137, 0.911], ["O", 0.0415, 0.6241, 0.6042], ["O", 0.5247, 0.0597, 0.5035], ["Y", 0.3498, 0.4557, 0.6442], ["O", 0.0418, 0.8239, 0.555], ["O", 0.6557, 0.3544, 0.8467], ["O", 0.5802, 0.2352, 0.5444], ["P", 0.5291, 0.5997, 0.9417], ["O", 0.6519, 0.05, 0.823], ["O", 0.6001, 0.5433, 0.9753], ["P", 0.6141, 0.1154, 0.5316], ["O", 0.5652, 0.6147, 0.4883], ["O", 0.2454, 0.0412, 0.7652], ["Y", 0.0835, 0.3513, 0.5587], ["Y", 0.9974, 0.2806, 0.7895], ["O", 0.3473, 0.4563, 0.4746], ["O", 0.0788, 0.0066, 0.9458], ["O", 0.9595, 0.4859, 0.5142], ["P", 0.7911, 0.3568, 0.8449], ["P", 0.0918, 0.1083, 0.633], ["Y", 0.9181, 0.573, 0.7733], ["O", 0.6411, 0.0421, 0.5694], ["O", 0.7523, 0.822, 0.5066], ["O", 0.8286, 0.4569, 0.8195], ["P", 0.9713, 0.0491, 0.9243], ["O", 0.6589, 0.1509, 0.9859], ["O", 0.5279, 0.7346, 0.9512], ["O", 0.6633, 0.6193, 0.6828], ["Y", 0.0061, 0.8191, 0.6209], ["O", 0.9797, 0.9333, 0.4938], ["P", 0.6202, 0.0752, 0.867], ["Y", 0.0761, 0.3396, 0.6927], ["Y", 0.5066, 0.9604, 0.7216], ["Y", 0.3183, 0.7344, 0.6838], ["O", 0.2359, 0.6132, 0.6388], ["P", 0.1327, 0.1315, 0.5115], ["O", 0.4058, 0.557, 0.9441], ["O", 0.8627, 0.0434, 0.9527], ["O", 0.9616, 0.6953, 0.7247], ["O", 0.2193, 0.0593, 0.6424], ["O", 0.0917, 0.853, 0.7513], ["O", 0.4488, 0.4692, 0.5804], ["Y", 0.4994, 0.639, 0.5554], ["O", 0.3307, 0.6398, 0.5141], ["O", 0.0169, 0.0211, 0.6107], ["O", 0.7522, 0.3879, 0.6307], ["O", 0.4497, 0.1245, 0.7129], ["O", 0.199, 0.4717, 0.5297], ["O", 0.0604, 0.5199, 0.6706], ["O", 0.0559, 0.1275, 0.6771], ["O", 0.8353, 0.326, 0.4985], ["Y", 0.0723, 0.0408, 0.7393], ["O", 0.938, 0.3932, 0.5989], ["O", 0.1651, 0.4421, 0.6103], ["O", 0.3381, 0.881, 0.9628], ["O", 0.7648, 0.6996, 0.7656], ["O", 0.2328, 0.3136, 0.9078], ["P", 0.7671, 0.7935, 0.5526], ["O", 0.0656, 0.5328, 0.9197], ["O", 0.1133, 0.2771, 0.9661], ["O", 0.0535, 0.6188, 0.8162], ["O", 0.0159, 0.1642, 0.5302], ["O", 0.4247, 0.7956, 0.8672], ["Y", 0.4155, 0.7734, 0.7994], ["P", 0.5632, 0.3126, 0.8795], ["O", 0.7791, 0.5252, 0.4765], ["Y", 0.5482, 0.9071, 0.6076], ["O", 0.9791, 0.4191, 0.7469], ["O", 0.8807, 0.8068, 0.9795], ["O", 0.9531, 0.9873, 0.8839], ["O", 0.9484, 0.8918, 0.6961], ["O", 0.4296, 0.7957, 0.573], ["P", 0.3371, 0.5283, 0.7581], ["P", 0.8529, 0.7361, 0.9401], ["O", 0.3424, 0.1773, 0.8088], ["O", 0.3721, 0.9136, 0.6591], ["O", 0.6476, 0.7812, 0.5713], ["O", 0.375, 0.8885, 0.4768], ["P", 0.8586, 0.3136, 0.6247], ["O", 0.8379, 0.3627, 0.889], ["O", 0.8297, 0.2463, 0.8246], ["Y", 0.2773, 0.8584, 0.8895], ["Y", 0.8415, 0.5707, 0.6097], ["Y", 0.0362, 0.3547, 0.9023], ["O", 0.7602, 0.4621, 0.5503], ["O", 0.4691, 0.6473, 0.6477], ["O", 0.6093, 0.7699, 0.8143]]}, "structure_after_r2scan": {"lattice_angstrom": [[11.782, 0.0, 0.0], [0.0, 11.782, 0.0], [0.0, 0.0, 32.538]], "sites_fractional": [["Ga", 0.0133, 0.9959, 0.4416], ["In", 0.2547, 0.2746, 0.4484], ["Ga", 0.0067, 0.5718, 0.4654], ["In", 0.2658, 0.7634, 0.4428], ["Ga", 0.4798, 0.9717, 0.4533], ["In", 0.7435, 0.2279, 0.4538], ["Ga", 0.4878, 0.5193, 0.4505], ["In", 0.712, 0.6914, 0.4624], ["As", 0.0953, 0.3821, 0.4106], ["As", 0.3901, 0.1293, 0.411], ["As", 0.1174, 0.8686, 0.398], ["As", 0.3869, 0.6278, 0.3989], ["As", 0.6068, 0.3691, 0.4131], ["As", 0.8815, 0.1205, 0.4054], ["As", 0.6157, 0.8585, 0.4124], ["As", 0.88, 0.6349, 0.4082], ["Ga", 0.0033, 0.2515, 0.3622], ["In", 0.2562, 0.009, 0.3617], ["Ga", 0.9927, 0.745, 0.3593], ["In", 0.2394, 0.4909, 0.3629], ["Ga", 0.5001, 0.2501, 0.3626], ["In", 0.7423, 0.9894, 0.3636], ["Ga", 0.5056, 0.7558, 0.3601], ["In", 0.7504, 0.4958, 0.3654], ["As", 0.1151, 0.125, 0.3168], ["As", 0.385, 0.375, 0.3168], ["As", 0.1151, 0.625, 0.3168], ["As", 0.385, 0.875, 0.3168], ["As", 0.6151, 0.125, 0.3168], ["As", 0.885, 0.375, 0.3168], ["As", 0.6151, 0.625, 0.3168], ["As", 0.885, 0.875, 0.3168], ["Ga", 0.0, 0.0, 0.2716], ["In", 0.25, 0.25, 0.2716], ["Ga", 0.0, 0.5, 0.2716], ["In", 0.25, 0.75, 0.2716], ["Ga", 0.5, 0.0, 0.2716], ["In", 0.75, 0.25, 0.2716], ["Ga", 0.5, 0.5, 0.2716], ["In", 0.75, 0.75, 0.2716], ["As", 0.1151, 0.375, 0.2263], ["As", 0.385, 0.125, 0.2263], ["As", 0.1151, 0.875, 0.2263], ["As", 0.385, 0.625, 0.2263], ["As", 0.6151, 0.375, 0.2263], ["As", 0.885, 0.125, 0.2263], ["As", 0.6151, 0.875, 0.2263], ["As", 0.885, 0.625, 0.2263], ["Ga", 0.0, 0.25, 0.181], ["In", 0.25, 0.0, 0.181], ["Ga", 0.0, 0.75, 0.181], ["In", 0.25, 0.5, 0.181], ["Ga", 0.5, 0.25, 0.181], ["In", 0.75, 0.0, 0.181], ["Ga", 0.5, 0.75, 0.181], ["In", 0.75, 0.5, 0.181], ["As", 0.1151, 0.125, 0.1358], ["As", 0.385, 0.375, 0.1358], ["As", 0.1151, 0.625, 0.1358], ["As", 0.385, 0.875, 0.1358], ["As", 0.6151, 0.125, 0.1358], ["As", 0.885, 0.375, 0.1358], ["As", 0.6151, 0.625, 0.1358], ["As", 0.885, 0.875, 0.1358], ["Ga", 0.0017, 0.0013, 0.092], ["In", 0.2517, 0.25, 0.088], ["Ga", 0.0015, 0.5001, 0.0934], ["In", 0.2467, 0.7517, 0.0898], ["Ga", 0.4988, 0.9991, 0.09], ["In", 0.7527, 0.2488, 0.0912], ["Ga", 0.5024, 0.5018, 0.0897], ["In", 0.7426, 0.7518, 0.0889], ["As", 0.1292, 0.4026, 0.0462], ["As", 0.3763, 0.1072, 0.0425], ["As", 0.112, 0.8809, 0.0445], ["As", 0.3883, 0.6386, 0.0432], ["As", 0.6218, 0.3773, 0.0454], ["As", 0.8991, 0.1312, 0.0472], ["As", 0.602, 0.8733, 0.0399], ["As", 0.8745, 0.6083, 0.05], ["Ga", 0.9971, 0.2899, 0.0072], ["In", 0.2281, 0.9905, 0.9868], ["Ga", 0.9936, 0.7365, 0.0119], ["In", 0.2926, 0.4973, 0.9926], ["Ga", 0.5377, 0.2106, 0.014], ["In", 0.7548, 0.0037, 0.0064], ["Ga", 0.443, 0.7911, 0.991], ["In", 0.764, 0.4866, 0.9933], ["O", 0.2621, 0.978, 0.8382], ["O", 0.2043, 0.2341, 0.5108], ["O", 0.2336, 0.5092, 0.8394], ["P", 0.0844, 0.6367, 0.9292], ["O", 0.9622, 0.1636, 0.9131], ["O", 0.4267, 0.5723, 0.7797], ["O", 0.1712, 0.5882, 0.4647], ["P", 0.2378, 0.2527, 0.9494], ["P", 0.3193, 0.0285, 0.8], ["O", 0.8275, 0.8795, 0.5745], ["O", 0.611, 0.2977, 0.9178], ["P", 0.2579, 0.534, 0.4965], ["Y", 0.7757, 0.2145, 0.9378], ["O", 0.3272, 0.3859, 0.7675], ["P", 0.0289, 0.7845, 0.7122], ["O", 0.8298, 0.1936, 0.5952], ["O", 0.1054, 0.2027, 0.6072], ["O", 0.1182, 0.7616, 0.6775], ["O", 0.618, 0.8759, 0.666], ["O", 0.125, 0.0957, 0.463], ["O", 0.5379, 0.4339, 0.6545], ["O", 0.7751, 0.7758, 0.908], ["Y", 0.6025, 0.3689, 0.5841], ["Y", 0.5979, 0.7722, 0.8829], ["O", 0.7297, 0.107, 0.5049], ["O", 0.1241, 0.2127, 0.7428], ["O", 0.2766, 0.13, 0.9505], ["P", 0.0354, 0.8164, 0.5075], ["Y", 0.2967, 0.8697, 0.5387], ["P", 0.2928, 0.9489, 0.6234], ["O", 0.2144, 0.859, 0.6056], ["O", 0.4532, 0.3505, 0.866], ["O", 0.5657, 0.9629, 0.8923], ["O", 0.4281, 0.9602, 0.7905], ["O", 0.9577, 0.0764, 0.7827], ["P", 0.8245, 0.443, 0.507], ["O", 0.1605, 0.8168, 0.4935], ["O", 0.4055, 0.788, 0.7313], ["O", 0.6363, 0.562, 0.6057], ["O", 0.9082, 0.2768, 0.6621], ["O", 0.3725, 0.9986, 0.5911], ["O", 0.0915, 0.6549, 0.9765], ["O", 0.2169, 0.5724, 0.7662], ["O", 0.8773, 0.3443, 0.9754], ["O", 0.3166, 0.3263, 0.976], ["Y", 0.2818, 0.3278, 0.8374], ["O", 0.3439, 0.5326, 0.7088], ["O", 0.1932, 0.0287, 0.5333], ["P", 0.7153, 0.7863, 0.7845], ["O", 0.2631, 0.316, 0.6789], ["P", 0.1826, 0.6035, 0.8138], ["O", 0.7322, 0.0971, 0.887], ["O", 0.8264, 0.6722, 0.5537], ["O", 0.9752, 0.7173, 0.4871], ["Y", 0.8718, 0.0522, 0.5554], ["Y", 0.8485, 0.0176, 0.8304], ["O", 0.0936, 0.3066, 0.8393], ["P", 0.5751, 0.5592, 0.6489], ["Y", 0.3183, 0.2106, 0.7311], ["O", 0.5401, 0.1621, 0.8636], ["Y", 0.7535, 0.7664, 0.6915], ["O", 0.8525, 0.7115, 0.639], ["O", 0.6703, 0.8629, 0.7494], ["O", 0.2373, 0.7193, 0.8218], ["O", 0.5721, 0.5857, 0.8975], ["P", 0.1193, 0.5391, 0.6278], ["O", 0.974, 0.701, 0.9125], ["O", 0.821, 0.5938, 0.9463], ["O", 0.8091, 0.8427, 0.8093], ["O", 0.1814, 0.695, 0.9085], ["O", 0.0402, 0.6109, 0.601], ["O", 0.5235, 0.0456, 0.5023], ["Y", 0.3469, 0.441, 0.6413], ["O", 0.0387, 0.8158, 0.5533], ["O", 0.655, 0.3384, 0.8436], ["O", 0.5795, 0.2229, 0.5409], ["P", 0.5235, 0.5866, 0.9405], ["O", 0.656, 0.018, 0.8239], ["O", 0.5939, 0.5246, 0.9729], ["P", 0.6139, 0.1024, 0.5294], ["O", 0.5617, 0.6091, 0.4882], ["O", 0.246, 0.0225, 0.7603], ["Y", 0.0822, 0.3385, 0.556], ["Y", 0.9936, 0.264, 0.7869], ["O", 0.3444, 0.4531, 0.4727], ["O", 0.0741, 0.9963, 0.9468], ["O", 0.9531, 0.4826, 0.512], ["P", 0.7906, 0.3376, 0.8425], ["P", 0.0881, 0.0949, 0.6311], ["Y", 0.9173, 0.5565, 0.7708], ["O", 0.6404, 0.0307, 0.5676], ["O", 0.7464, 0.8175, 0.5061], ["O", 0.831, 0.4352, 0.8163], ["P", 0.966, 0.0345, 0.9251], ["O", 0.6555, 0.1462, 0.9862], ["O", 0.5298, 0.7214, 0.9507], ["O", 0.6561, 0.6045, 0.6808], ["Y", 0.0012, 0.805, 0.6192], ["O", 0.9746, 0.9298, 0.4934], ["P", 0.6222, 0.0532, 0.8668], ["Y", 0.0735, 0.325, 0.6905], ["Y", 0.5046, 0.9448, 0.719], ["Y", 0.316, 0.719, 0.6815], ["O", 0.2342, 0.5991, 0.6359], ["P", 0.1355, 0.1206, 0.5098], ["O", 0.3983, 0.5509, 0.9436], ["O", 0.859, 0.0325, 0.9542], ["O", 0.9601, 0.6791, 0.7222], ["O", 0.2145, 0.0444, 0.6416], ["O", 0.088, 0.838, 0.7486], ["O", 0.4453, 0.4549, 0.5775], ["Y", 0.496, 0.628, 0.5554], ["O", 0.3252, 0.6324, 0.5146], ["O", 0.0149, 0.0075, 0.6083], ["O", 0.75, 0.3737, 0.6267], ["O", 0.4471, 0.1077, 0.709], ["O", 0.1893, 0.4626, 0.5249], ["O", 0.0583, 0.5043, 0.6667], ["O", 0.0495, 0.1134, 0.6749], ["O", 0.8385, 0.3177, 0.4952], ["Y", 0.0699, 0.0257, 0.7368], ["O", 0.9352, 0.3799, 0.5949], ["O", 0.1647, 0.4295, 0.6064], ["O", 0.3348, 0.8677, 0.9601], ["O", 0.761, 0.6796, 0.7624], ["O", 0.2301, 0.2962, 0.9051], ["P", 0.7627, 0.7838, 0.5515], ["O", 0.0758, 0.5109, 0.9211], ["O", 0.1107, 0.2658, 0.964], ["O", 0.0541, 0.6051, 0.813], ["O", 0.0182, 0.1539, 0.5279], ["O", 0.4253, 0.7821, 0.8642], ["Y", 0.4206, 0.756, 0.7968], ["P", 0.5615, 0.2921, 0.8754], ["O", 0.7718, 0.5135, 0.473], ["Y", 0.545, 0.8978, 0.6061], ["O", 0.9792, 0.4039, 0.7442], ["O", 0.882, 0.7874, 0.9744], ["O", 0.9472, 0.9673, 0.8858], ["O", 0.9463, 0.874, 0.6923], ["O", 0.4271, 0.7856, 0.5722], ["P", 0.337, 0.5119, 0.7551], ["P", 0.8547, 0.7142, 0.9359], ["O", 0.338, 0.1594, 0.8052], ["O", 0.3676, 0.8995, 0.6578], ["O", 0.6444, 0.7702, 0.5708], ["O", 0.3717, 0.8786, 0.4749], ["P", 0.8567, 0.2998, 0.621], ["O", 0.8358, 0.3462, 0.8867], ["O", 0.8276, 0.2254, 0.8232], ["Y", 0.2754, 0.8403, 0.8853], ["Y", 0.839, 0.5558, 0.6053], ["Y", 0.0342, 0.3372, 0.9], ["O", 0.7543, 0.4505, 0.5466], ["O", 0.4649, 0.6304, 0.644], ["O", 0.6141, 0.7543, 0.8132]]}, "definitions": "The barrier for holes is the channel's valence edge less the insulator's, and that for electrons is the insulator's conduction edge less the channel's. By our own rule, the glass's valence edge passes over one filled level for every 20 anions, which in oxides usually puts it 0.2 to 0.7 eV under the highest, and with nitrogen can put it further. Its conduction edge passes over up to as many empty levels that are spread over fewer than ten atoms.", "run_times": ["r²SCAN and HSE06 on the channel's crystal in our DFT code (8 atoms): 279 s on 16 vCPUs (AMD EPYC).", "melt, quench and vibrations of the glass with PET-MAD, 6 runs (102 atoms): 1,425 to 1,885 s each on 4 vCPUs (Intel Xeon).", "r²SCAN relaxation of the glass in our DFT code, 6 runs (102 atoms): 264 to 601 s each on 16 vCPUs (AMD EPYC, Intel Xeon).", "levels of the glass in our DFT code, once with HSE06 and twice with dielectric-dependent PBE0, 6 runs (102 atoms): 169 to 308 s each on 16 vCPUs (AMD EPYC).", "melt and quench of the insulator on the channel with PET-MAD, 10 runs (244 atoms): 565 to 1,454 s each on 16 vCPUs (AMD EPYC, Intel Xeon).", "r²SCAN relaxation of the stack in our DFT code, 10 runs (244 atoms): 265 to 715 s each on 16 vCPUs (AMD EPYC, Intel Xeon)."]}